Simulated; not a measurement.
{"material": "amorphous Si₀.₉Al₀.₁O₁.₉₅ on Si", "family": "amorphous insulators on silicon, germanium and other cubic channels", "design": {"channel": "Si", "host": "Si", "guest": "Al", "share": 0.1, "nitrogen": 0}, "what": "one periodic stack of amorphous Si₀.₉Al₀.₁O₁.₉₅ and Si(001), with two interfaces", "formula": "Al4O100Si127", "method": "A stack is periodic, with two abrupt interfaces on Si(001), and has no native oxide, interlayer, hydrogen or fixed charge. The insulator has just enough extra anions to take the electrons of the faces' cut bonds. The insulator was melted and quenched between the faces by the learned potential PET-MAD, with every mass set to 25 u, under restraints that keep the channel whole, its back bonds free of anions, the anions apart and the film unpolarised. Then r²SCAN relaxed it for up to about eight steps at one k-point, with the channel's inner planes held, and lined up the two sides by the potentials at their atoms. The insulator's edges are medians over 6 cells of the glass alone, which PET-MAD quenched and r²SCAN relaxed. They are from PBE0 with 1/ε∞ of exact exchange, in one snapshot of PET-MAD's zero-point and 300 K vibrations. The channel's edges are HSE06's at r²SCAN's lattice, with the valence edge raised as spin–orbit coupling raises r²SCAN's. The code is our DFT code, but for the channel's lattice and spin–orbit shift and the glass's ε∞, which are VASP's.", "check_against_measurements": {"summary": "This method failed its check, against internal photoemission from one group on 12 channels and photoemission from seven groups on silicon. Between channels, a change in the insulator's conduction edge over the channel's valence edge was 0.68 eV off (root mean square), where 0.5 was allowed and predicting no change gives 0.70. A change of insulator was 0.69 eV off for electrons, against 0.64, and 0.87 for holes, against 0.92. Without silica, both were about twice as far off as predicting no change. Against internal photoemission, the conduction edges of insulators other than silica lay 0.5 eV too low on silicon, on average, and 0.5 eV too high on germanium. Barriers for holes were 0.7 eV too high on average, and Al₂O₃'s and HfO₂'s on silicon 0.9 to 2.3 eV too high. Nine of the alloy channels weren't compared, SiGe among them. The channel's gap, which the barrier for electrons subtracts, is unchecked, as are the density, the permittivity and the bonds.", "properties": {}}, "caveats": ["The potential feels no long-range field, and it sets where the ions near the interface end up, and so the interface's dipole. Melting eight pairs again in r²SCAN moved their mean barriers by up to 0.7 eV, and the standard errors leave that out.", "A stack has a gap if r²SCAN gives it over 0.3 eV at its one k-point. The others are averaged in, and the mean is unsound if they are the majority.", "By our own rule, a cell is partly crystallised if its cations' strongest Bragg peak is over half a perfect crystal's. Glassy ones have 0.15 to 0.4 of it, and some lie between.", "The hybrid's gaps of these glasses can miss those of real films by about 2 eV either way. Silica's is 9.9 eV against a measured 8.9 (Afanas'ev and Stesmans, 2000)."], "against_photoemission": "This very pair wasn't compared. In the check's SiO₂ on Si, the insulator's conduction edge over the channel's valence edge is 0.11 eV below the median of 3 series of measurements (whose values span 0.2 eV), and the barrier for holes is 1.13 eV above the median of 5 series of measurements (whose values span 0.5 eV). This design may miss by another amount.", "this_stack": {"electron_barrier_ev": 3.284, "hole_barrier_ev": 4.919, "r2scan_gap_at_one_k_point_ev": 0.745}, "mean_of_all_stacks": {"electron_barrier_ev": 3.134, "hole_barrier_ev": 5.068, "percent_with_a_gap": 90.0}, "partly_crystallised": false, "strongest_bragg_peak_of_the_cations": 0.193, "mean_atom_of_the_channel_faces": {"bonds_to_insulator_anions": 2.0, "bonds_to_insulator_cations": 0.0, "bonds_along_the_face": 0.0, "share_with_under_four_bonds": 0.062}, "largest_force_left_ev_angstrom": 0.084, "quench_ps": 13.8, "structure_from_learned_potential": {"lattice_angstrom": [[10.88, 0.0, 0.0], [0.0, 10.88, 0.0], [0.0, 0.0, 31.027]], "sites_fractional": [["Si", 0.9699, 0.9627, 0.4423], ["Si", 0.2654, 0.2402, 0.4257], ["Si", 0.9791, 0.4673, 0.4388], ["Si", 0.2717, 0.7895, 0.4489], ["Si", 0.4898, 0.9841, 0.4356], ["Si", 0.7714, 0.2712, 0.4246], ["Si", 0.5291, 0.5391, 0.441], ["Si", 0.7571, 0.7427, 0.4491], ["Si", 0.1233, 0.3703, 0.3932], ["Si", 0.3898, 0.1162, 0.3864], ["Si", 0.1245, 0.8736, 0.3985], ["Si", 0.3692, 0.6327, 0.4015], ["Si", 0.6152, 0.3844, 0.3944], ["Si", 0.8778, 0.1105, 0.3946], ["Si", 0.635, 0.8653, 0.3987], ["Si", 0.8783, 0.6252, 0.3994], ["Si", 0.9978, 0.2463, 0.3503], ["Si", 0.2462, 0.9955, 0.3503], ["Si", 0.0025, 0.7468, 0.3531], ["Si", 0.2503, 0.5043, 0.3533], ["Si", 0.5058, 0.2535, 0.3482], ["Si", 0.7449, 0.9947, 0.3513], ["Si", 0.499, 0.7505, 0.3535], ["Si", 0.7547, 0.5042, 0.352], ["Si", 0.125, 0.125, 0.3068], ["Si", 0.375, 0.375, 0.3068], ["Si", 0.125, 0.625, 0.3068], ["Si", 0.375, 0.875, 0.3068], ["Si", 0.625, 0.125, 0.3068], ["Si", 0.875, 0.375, 0.3068], ["Si", 0.625, 0.625, 0.3068], ["Si", 0.875, 0.875, 0.3068], ["Si", 0.0, 0.0, 0.263], ["Si", 0.25, 0.25, 0.263], ["Si", 0.0, 0.5, 0.263], ["Si", 0.25, 0.75, 0.263], ["Si", 0.5, 0.0, 0.263], ["Si", 0.75, 0.25, 0.263], ["Si", 0.5, 0.5, 0.263], ["Si", 0.75, 0.75, 0.263], ["Si", 0.125, 0.375, 0.2192], ["Si", 0.375, 0.125, 0.2192], ["Si", 0.125, 0.875, 0.2192], ["Si", 0.375, 0.625, 0.2192], ["Si", 0.625, 0.375, 0.2192], ["Si", 0.875, 0.125, 0.2192], ["Si", 0.625, 0.875, 0.2192], ["Si", 0.875, 0.625, 0.2192], ["Si", 0.0, 0.25, 0.1753], ["Si", 0.25, 0.0, 0.1753], ["Si", 0.0, 0.75, 0.1753], ["Si", 0.25, 0.5, 0.1753], ["Si", 0.5, 0.25, 0.1753], ["Si", 0.75, 0.0, 0.1753], ["Si", 0.5, 0.75, 0.1753], ["Si", 0.75, 0.5, 0.1753], ["Si", 0.125, 0.125, 0.1315], ["Si", 0.375, 0.375, 0.1315], ["Si", 0.125, 0.625, 0.1315], ["Si", 0.375, 0.875, 0.1315], ["Si", 0.625, 0.125, 0.1315], ["Si", 0.875, 0.375, 0.1315], ["Si", 0.625, 0.625, 0.1315], ["Si", 0.875, 0.875, 0.1315], ["Si", 0.9993, 0.9952, 0.0866], ["Si", 0.2474, 0.255, 0.089], ["Si", 0.0014, 0.4944, 0.0874], ["Si", 0.2544, 0.7466, 0.0866], ["Si", 0.4939, 0.0039, 0.0868], ["Si", 0.757, 0.2448, 0.0869], ["Si", 0.5052, 0.4919, 0.0884], ["Si", 0.7487, 0.7554, 0.0888], ["Si", 0.1219, 0.363, 0.0414], ["Si", 0.3718, 0.142, 0.0439], ["Si", 0.1255, 0.8718, 0.0429], ["Si", 0.3758, 0.6074, 0.0447], ["Si", 0.6386, 0.3757, 0.0442], ["Si", 0.8687, 0.1087, 0.0403], ["Si", 0.6168, 0.872, 0.0445], ["Si", 0.8798, 0.6316, 0.0484], ["Si", 0.0129, 0.2143, 0.9988], ["Si", 0.2337, 0.0224, 0.0044], ["Si", 0.0199, 0.721, 0.0008], ["Si", 0.2291, 0.5087, 0.999], ["Si", 0.5234, 0.2443, 0.0005], ["Si", 0.7077, 0.0133, 0.9967], ["Si", 0.5203, 0.7146, 0.005], ["Si", 0.747, 0.5283, 0.0041], ["Si", 0.9706, 0.7072, 0.8129], ["O", 0.9135, 0.5701, 0.8028], ["O", 0.2599, 0.4635, 0.9504], ["O", 0.1832, 0.0476, 0.6432], ["O", 0.8992, 0.1052, 0.556], ["Si", 0.9723, 0.4716, 0.5367], ["O", 0.4815, 0.8549, 0.8123], ["O", 0.7058, 0.7809, 0.728], ["Si", 0.1051, 0.9243, 0.6274], ["O", 0.8298, 0.4852, 0.9623], ["Si", 0.7695, 0.5333, 0.8005], ["O", 0.7056, 0.7454, 0.9089], ["Si", 0.434, 0.4025, 0.8413], ["O", 0.0551, 0.5463, 0.6525], ["O", 0.1073, 0.801, 0.6572], ["O", 0.7504, 0.39, 0.8106], ["O", 0.2962, 0.5797, 0.7758], ["O", 0.1171, 0.7099, 0.8037], ["O", 0.7443, 0.9925, 0.6067], ["O", 0.5431, 0.0576, 0.4775], ["Si", 0.8231, 0.717, 0.5496], ["Si", 0.218, 0.4893, 0.8999], ["Al", 0.0017, 0.2891, 0.7557], ["Si", 0.5851, 0.3698, 0.919], ["O", 0.6573, 0.6157, 0.6695], ["O", 0.0847, 0.4244, 0.5669], ["O", 0.1128, 0.102, 0.9751], ["O", 0.637, 0.6367, 0.4452], ["O", 0.0235, 0.4954, 0.4879], ["O", 0.4031, 0.4246, 0.7219], ["O", 0.5366, 0.3379, 0.8716], ["O", 0.6053, 0.1215, 0.9895], ["O", 0.6668, 0.4672, 0.6058], ["O", 0.1634, 0.176, 0.8217], ["O", 0.8722, 0.3962, 0.6465], ["Si", 0.6002, 0.0144, 0.6087], ["O", 0.3161, 0.9803, 0.9646], ["O", 0.2371, 0.2376, 0.5922], ["Si", 0.2921, 0.1825, 0.7963], ["O", 0.1049, 0.9082, 0.9158], ["O", 0.4841, 0.2602, 0.5199], ["O", 0.1375, 0.8734, 0.5793], ["O", 0.8812, 0.3788, 0.8835], ["O", 0.565, 0.0988, 0.6495], ["O", 0.4944, 0.934, 0.7337], ["O", 0.2076, 0.1259, 0.4529], ["Si", 0.4528, 0.8166, 0.8602], ["O", 0.4526, 0.7631, 0.9628], ["O", 0.6009, 0.0578, 0.8028], ["O", 0.877, 0.3558, 0.537], ["O", 0.0277, 0.0158, 0.4876], ["Si", 0.6475, 0.6476, 0.7196], ["O", 0.9682, 0.9773, 0.6239], ["O", 0.3245, 0.8386, 0.8834], ["O", 0.0858, 0.2877, 0.6533], ["O", 0.2238, 0.7799, 0.4997], ["O", 0.9691, 0.7456, 0.9539], ["Si", 0.7361, 0.0555, 0.8248], ["O", 0.368, 0.2858, 0.8208], ["O", 0.8655, 0.8635, 0.4529], ["O", 0.3428, 0.4853, 0.8704], ["O", 0.0234, 0.14, 0.8918], ["Si", 0.244, 0.8661, 0.5432], ["O", 0.4973, 0.2051, 0.7224], ["O", 0.1247, 0.2248, 0.5209], ["O", 0.5447, 0.881, 0.6158], ["O", 0.13, 0.6196, 0.9978], ["O", 0.9465, 0.2801, 0.9586], ["Si", 0.4874, 0.9795, 0.7827], ["Si", 0.8143, 0.227, 0.5502], ["Al", 0.0517, 0.7522, 0.9048], ["O", 0.3476, 0.3342, 0.4546], ["O", 0.3735, 0.7862, 0.6607], ["Al", 0.3903, 0.8785, 0.9328], ["O", 0.7443, 0.9494, 0.8617], ["O", 0.7101, 0.2975, 0.9329], ["O", 0.8691, 0.3633, 0.4462], ["Si", 0.0529, 0.6759, 0.6791], ["O", 0.9187, 0.6008, 0.5537], ["O", 0.5025, 0.681, 0.8696], ["Si", 0.1999, 0.1986, 0.6405], ["Si", 0.8545, 0.8031, 0.7279], ["O", 0.953, 0.7536, 0.8609], ["O", 0.2837, 0.8078, 0.7493], ["O", 0.7102, 0.5527, 0.7527], ["O", 0.7279, 0.696, 0.5893], ["O", 0.9634, 0.1573, 0.7302], ["O", 0.129, 0.6446, 0.7217], ["O", 0.0055, 0.4073, 0.7202], ["O", 0.4901, 0.3238, 0.9567], ["Si", 0.8458, 0.3081, 0.8384], ["Si", 0.7371, 0.3574, 0.6308], ["O", 0.9123, 0.7051, 0.6942], ["O", 0.3593, 0.814, 0.5703], ["Si", 0.5719, 0.1422, 0.5187], ["Si", 0.1418, 0.2185, 0.8715], ["Si", 0.8747, 0.9792, 0.584], ["O", 0.8837, 0.8522, 0.5569], ["O", 0.2979, 0.4018, 0.5336], ["Si", 0.6385, 0.6087, 0.6173], ["O", 0.9667, 0.2971, 0.8092], ["O", 0.7446, 0.2473, 0.5957], ["Si", 0.6124, 0.1791, 0.69], ["Si", 0.6864, 0.8921, 0.9048], ["O", 0.3849, 0.8877, 0.4527], ["O", 0.2375, 0.1314, 0.9009], ["O", 0.9038, 0.791, 0.7764], ["Si", 0.4367, 0.7813, 0.6138], ["O", 0.7231, 0.1185, 0.7164], ["O", 0.1429, 0.6151, 0.8988], ["O", 0.3623, 0.0549, 0.7934], ["O", 0.8325, 0.0343, 0.7864], ["Si", 0.2042, 0.6915, 0.7628], ["O", 0.4919, 0.4894, 0.4894], ["O", 0.4936, 0.4792, 0.8009], ["O", 0.2492, 0.0086, 0.5255], ["O", 0.8829, 0.939, 0.7109], ["O", 0.6359, 0.6245, 0.993], ["O", 0.7129, 0.1928, 0.5129], ["O", 0.3176, 0.2431, 0.6685], ["Si", 0.637, 0.6337, 0.8838], ["Si", 0.3705, 0.28, 0.7146], ["O", 0.1466, 0.3622, 0.8836], ["Si", 0.4238, 0.5299, 0.7581], ["O", 0.5524, 0.0696, 0.5632], ["Si", 0.151, 0.0924, 0.4992], ["Si", 0.1868, 0.3228, 0.5541], ["O", 0.7631, 0.7156, 0.5023], ["Si", 0.1196, 0.0507, 0.919], ["O", 0.6573, 0.3115, 0.6716], ["O", 0.4971, 0.6504, 0.7337], ["Si", 0.8452, 0.3614, 0.9333], ["Si", 0.8509, 0.0651, 0.7356], ["Al", 0.4052, 0.8137, 0.7144], ["O", 0.7332, 0.9587, 0.9484], ["O", 0.533, 0.9096, 0.8979], ["O", 0.7058, 0.6092, 0.839], ["O", 0.7725, 0.1824, 0.8486], ["O", 0.618, 0.5157, 0.9151], ["O", 0.498, 0.6463, 0.6067], ["Si", 0.4067, 0.3721, 0.5004], ["O", 0.2617, 0.2376, 0.7484], ["Si", 0.0074, 0.4093, 0.6681]]}, "structure_after_r2scan": {"lattice_angstrom": [[10.88, 0.0, 0.0], [0.0, 10.88, 0.0], [0.0, 0.0, 31.027]], "sites_fractional": [["Si", 0.9698, 0.9679, 0.4407], ["Si", 0.2647, 0.2444, 0.4241], ["Si", 0.9795, 0.4715, 0.437], ["Si", 0.2746, 0.7969, 0.4472], ["Si", 0.4909, 0.9916, 0.4343], ["Si", 0.7747, 0.2778, 0.4219], ["Si", 0.5306, 0.5422, 0.4396], ["Si", 0.7577, 0.7478, 0.4467], ["Si", 0.1238, 0.3741, 0.3924], ["Si", 0.3891, 0.1203, 0.3854], ["Si", 0.1256, 0.8782, 0.3983], ["Si", 0.3695, 0.6365, 0.4017], ["Si", 0.6146, 0.3866, 0.3938], ["Si", 0.8768, 0.113, 0.3936], ["Si", 0.6336, 0.8701, 0.3984], ["Si", 0.8788, 0.6278, 0.3984], ["Si", 0.9987, 0.2481, 0.3499], ["Si", 0.2472, 0.997, 0.3497], ["Si", 0.004, 0.7491, 0.3526], ["Si", 0.2525, 0.5067, 0.3528], ["Si", 0.5072, 0.2552, 0.3475], ["Si", 0.7449, 0.9957, 0.3506], ["Si", 0.4994, 0.7526, 0.3533], ["Si", 0.7559, 0.5052, 0.3513], ["Si", 0.125, 0.125, 0.3068], ["Si", 0.375, 0.375, 0.3068], ["Si", 0.125, 0.625, 0.3068], ["Si", 0.375, 0.875, 0.3068], ["Si", 0.625, 0.125, 0.3068], ["Si", 0.875, 0.375, 0.3068], ["Si", 0.625, 0.625, 0.3068], ["Si", 0.875, 0.875, 0.3068], ["Si", 0.0, 0.0, 0.263], ["Si", 0.25, 0.25, 0.263], ["Si", 0.0, 0.5, 0.263], ["Si", 0.25, 0.75, 0.263], ["Si", 0.5, 0.0, 0.263], ["Si", 0.75, 0.25, 0.263], ["Si", 0.5, 0.5, 0.263], ["Si", 0.75, 0.75, 0.263], ["Si", 0.125, 0.375, 0.2192], ["Si", 0.375, 0.125, 0.2192], ["Si", 0.125, 0.875, 0.2192], ["Si", 0.375, 0.625, 0.2192], ["Si", 0.625, 0.375, 0.2192], ["Si", 0.875, 0.125, 0.2192], ["Si", 0.625, 0.875, 0.2192], ["Si", 0.875, 0.625, 0.2192], ["Si", 0.0, 0.25, 0.1753], ["Si", 0.25, 0.0, 0.1753], ["Si", 0.0, 0.75, 0.1753], ["Si", 0.25, 0.5, 0.1753], ["Si", 0.5, 0.25, 0.1753], ["Si", 0.75, 0.0, 0.1753], ["Si", 0.5, 0.75, 0.1753], ["Si", 0.75, 0.5, 0.1753], ["Si", 0.125, 0.125, 0.1315], ["Si", 0.375, 0.375, 0.1315], ["Si", 0.125, 0.625, 0.1315], ["Si", 0.375, 0.875, 0.1315], ["Si", 0.625, 0.125, 0.1315], ["Si", 0.875, 0.375, 0.1315], ["Si", 0.625, 0.625, 0.1315], ["Si", 0.875, 0.875, 0.1315], ["Si", 0.9972, 0.9974, 0.0866], ["Si", 0.246, 0.2566, 0.0884], ["Si", 0.0001, 0.4963, 0.0871], ["Si", 0.2522, 0.7485, 0.0865], ["Si", 0.493, 0.0053, 0.0865], ["Si", 0.7548, 0.2469, 0.0868], ["Si", 0.5029, 0.4943, 0.0881], ["Si", 0.7479, 0.7567, 0.0885], ["Si", 0.121, 0.3672, 0.0403], ["Si", 0.371, 0.1444, 0.043], ["Si", 0.1225, 0.8742, 0.0425], ["Si", 0.3737, 0.6107, 0.0441], ["Si", 0.6365, 0.3783, 0.0438], ["Si", 0.8655, 0.1112, 0.0399], ["Si", 0.616, 0.875, 0.0438], ["Si", 0.8792, 0.6339, 0.0476], ["Si", 0.0074, 0.22, 0.9986], ["Si", 0.2304, 0.0254, 0.0044], ["Si", 0.0175, 0.7253, 0.9996], ["Si", 0.2267, 0.5146, 0.9978], ["Si", 0.5216, 0.2486, 0.9996], ["Si", 0.7041, 0.0183, 0.996], ["Si", 0.5188, 0.718, 0.0045], ["Si", 0.7439, 0.5319, 0.0038], ["Si", 0.9681, 0.7206, 0.8104], ["O", 0.9102, 0.5841, 0.7995], ["O", 0.2586, 0.4725, 0.9486], ["O", 0.1811, 0.0573, 0.6402], ["O", 0.8965, 0.1199, 0.5548], ["Si", 0.9699, 0.4851, 0.5349], ["O", 0.4735, 0.8669, 0.8116], ["O", 0.7025, 0.7897, 0.7276], ["Si", 0.1036, 0.9329, 0.6246], ["O", 0.8241, 0.4888, 0.9613], ["Si", 0.7674, 0.5431, 0.7983], ["O", 0.7022, 0.7535, 0.9063], ["Si", 0.4289, 0.4118, 0.8393], ["O", 0.0494, 0.5556, 0.6508], ["O", 0.1051, 0.81, 0.6545], ["O", 0.7504, 0.3997, 0.8085], ["O", 0.2915, 0.592, 0.7734], ["O", 0.1145, 0.7234, 0.8016], ["O", 0.7439, 0.0089, 0.6068], ["O", 0.5471, 0.067, 0.4754], ["Si", 0.8199, 0.73, 0.5473], ["Si", 0.213, 0.4976, 0.8985], ["Al", 0.0034, 0.297, 0.7548], ["Si", 0.5807, 0.3772, 0.9175], ["O", 0.6536, 0.6303, 0.6677], ["O", 0.0823, 0.4363, 0.5646], ["O", 0.1087, 0.1072, 0.9748], ["O", 0.6396, 0.6379, 0.4434], ["O", 0.0215, 0.5057, 0.486], ["O", 0.3946, 0.4358, 0.7202], ["O", 0.5295, 0.3465, 0.8702], ["O", 0.6025, 0.1265, 0.9866], ["O", 0.6649, 0.4806, 0.6042], ["O", 0.1605, 0.1856, 0.8218], ["O", 0.8629, 0.4092, 0.6491], ["Si", 0.5989, 0.0249, 0.6076], ["O", 0.3054, 0.9822, 0.9627], ["O", 0.2324, 0.2478, 0.5897], ["Si", 0.2854, 0.1931, 0.7947], ["O", 0.0983, 0.9159, 0.9144], ["O", 0.4778, 0.2646, 0.5196], ["O", 0.1353, 0.8801, 0.5768], ["O", 0.8785, 0.3869, 0.8824], ["O", 0.5578, 0.1104, 0.6474], ["O", 0.4932, 0.9443, 0.7329], ["O", 0.2039, 0.1309, 0.4508], ["Si", 0.4482, 0.8247, 0.8594], ["O", 0.4514, 0.7671, 0.962], ["O", 0.5902, 0.0724, 0.803], ["O", 0.8725, 0.3712, 0.5358], ["O", 0.0233, 0.0244, 0.4862], ["Si", 0.6441, 0.6572, 0.7181], ["O", 0.9675, 0.987, 0.6211], ["O", 0.32, 0.843, 0.8829], ["O", 0.0732, 0.295, 0.6485], ["O", 0.2256, 0.788, 0.4983], ["O", 0.9642, 0.7502, 0.9527], ["Si", 0.7277, 0.0664, 0.8234], ["O", 0.3673, 0.2953, 0.8171], ["O", 0.8675, 0.8667, 0.4508], ["O", 0.3353, 0.4935, 0.8676], ["O", 0.0206, 0.1465, 0.8915], ["Si", 0.2434, 0.8765, 0.5411], ["O", 0.485, 0.2151, 0.72], ["O", 0.1219, 0.2361, 0.5179], ["O", 0.5475, 0.8899, 0.615], ["O", 0.1305, 0.6277, 0.9942], ["O", 0.9408, 0.2826, 0.9574], ["Si", 0.4807, 0.9906, 0.7818], ["Si", 0.811, 0.2419, 0.5494], ["Al", 0.0457, 0.76, 0.9034], ["O", 0.3467, 0.3369, 0.4535], ["O", 0.373, 0.799, 0.659], ["Al", 0.3856, 0.8809, 0.9325], ["O", 0.7353, 0.9602, 0.8602], ["O", 0.7056, 0.3031, 0.9299], ["O", 0.8717, 0.3654, 0.4457], ["Si", 0.048, 0.6865, 0.6769], ["O", 0.9181, 0.6158, 0.5512], ["O", 0.4998, 0.6889, 0.8666], ["Si", 0.1918, 0.209, 0.6377], ["Si", 0.8502, 0.8164, 0.7254], ["O", 0.949, 0.7648, 0.8587], ["O", 0.2798, 0.8197, 0.7464], ["O", 0.7066, 0.5602, 0.7504], ["O", 0.7263, 0.7082, 0.5875], ["O", 0.9542, 0.1684, 0.7296], ["O", 0.123, 0.6574, 0.7198], ["O", 0.0136, 0.4136, 0.7187], ["O", 0.4881, 0.3303, 0.9558], ["Si", 0.8447, 0.318, 0.8369], ["Si", 0.7308, 0.3707, 0.6304], ["O", 0.9076, 0.7198, 0.691], ["O", 0.3602, 0.8312, 0.569], ["Si", 0.5705, 0.1508, 0.5174], ["Si", 0.1383, 0.2258, 0.8719], ["Si", 0.8713, 0.993, 0.5823], ["O", 0.8765, 0.8672, 0.5544], ["O", 0.2954, 0.4121, 0.5314], ["Si", 0.636, 0.622, 0.6154], ["O", 0.9663, 0.308, 0.808], ["O", 0.7438, 0.2612, 0.5954], ["Si", 0.6018, 0.1926, 0.6879], ["Si", 0.6817, 0.9002, 0.9036], ["O", 0.3874, 0.8954, 0.4525], ["O", 0.2347, 0.1397, 0.901], ["O", 0.9057, 0.8053, 0.7731], ["Si", 0.4363, 0.794, 0.6121], ["O", 0.7141, 0.1356, 0.7145], ["O", 0.1365, 0.6225, 0.8967], ["O", 0.3536, 0.065, 0.7897], ["O", 0.8185, 0.0408, 0.7837], ["Si", 0.2002, 0.704, 0.7605], ["O", 0.4933, 0.4924, 0.4879], ["O", 0.4888, 0.4897, 0.799], ["O", 0.2454, 0.0192, 0.5239], ["O", 0.8706, 0.9532, 0.7077], ["O", 0.6335, 0.6274, 0.9912], ["O", 0.7094, 0.2069, 0.5125], ["O", 0.3043, 0.2584, 0.6671], ["Si", 0.6336, 0.6414, 0.8816], ["Si", 0.3589, 0.2918, 0.7132], ["O", 0.1417, 0.3699, 0.883], ["Si", 0.4189, 0.5406, 0.7564], ["O", 0.5524, 0.0748, 0.5612], ["Si", 0.1467, 0.1015, 0.4973], ["Si", 0.1832, 0.3337, 0.5515], ["O", 0.7581, 0.7269, 0.5004], ["Si", 0.1171, 0.0576, 0.9193], ["O", 0.6433, 0.3258, 0.6693], ["O", 0.4935, 0.6596, 0.7318], ["Si", 0.8407, 0.3658, 0.9322], ["Si", 0.8399, 0.0779, 0.7336], ["Al", 0.4032, 0.826, 0.7127], ["O", 0.7307, 0.9639, 0.9473], ["O", 0.5275, 0.9157, 0.8974], ["O", 0.7027, 0.6176, 0.8368], ["O", 0.7707, 0.1923, 0.8463], ["O", 0.614, 0.5233, 0.9126], ["O", 0.4955, 0.6584, 0.6043], ["Si", 0.4049, 0.3778, 0.4991], ["O", 0.2499, 0.2498, 0.7473], ["Si", 0.0029, 0.4183, 0.6669]]}, "definitions": "The barrier for holes is the channel's valence edge less the insulator's, and that for electrons is the insulator's conduction edge less the channel's. By our own rule, the glass's valence edge passes over one filled level for every 20 anions, which in oxides usually puts it 0.2 to 0.7 eV under the highest, and with nitrogen can put it further. Its conduction edge passes over up to as many empty levels that are spread over fewer than ten atoms.", "run_times": ["r²SCAN and HSE06 on the channel's crystal in our DFT code (8 atoms): 26 s on 16 vCPUs (Intel Xeon).", "melt, quench and vibrations of the glass with PET-MAD, 6 runs (118 atoms): 2,426 to 2,746 s each on 4 vCPUs (AMD EPYC).", "r²SCAN relaxation of the glass in our DFT code, 6 runs (118 atoms): 82 to 181 s each on 16 vCPUs (AMD EPYC, Intel Xeon).", "levels of the glass in our DFT code, once with HSE06 and twice with dielectric-dependent PBE0, 6 runs (118 atoms): 219 to 574 s each on 16 vCPUs (AMD EPYC, Intel Xeon).", "melt and quench of the insulator on the channel with PET-MAD, 10 runs (231 atoms): 1,100 to 1,548 s each on 16 vCPUs (AMD EPYC).", "r²SCAN relaxation of the stack in our DFT code, 10 runs (231 atoms): 100 to 411 s each on 16 vCPUs (AMD EPYC, Intel Xeon)."]}